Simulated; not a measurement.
{"material": "GaSe-type GaInS₂ (S–In–Ga–S from the bottom) on SnSe₂, parallel", "series": ["One layer on SnSe₂, parallel, on a common lattice: the upper layer changes", "GaSe-type GaInS₂ (S–In–Ga–S from the bottom) on one layer, parallel, on a common lattice: the lower layer changes"], "method": "Plane-wave PAW DFT in VASP, with static nuclei and a dipole correction, for a free-standing stack. It's relaxed in r²SCAN+rVV10 at 480 eV and 12×12 k-points, and again in each of rev-vdW-DF2, optB86b-vdW and LDA, on that method's own lattice. The layers are strained to one lattice, at which their tensions cancel, so there is no moiré. HSE06-D3(BJ) gives single points on the r²SCAN+rVV10 structures, at 350 eV and 9×9 k-points. Levels are generalised Kohn–Sham ones, on the mesh and the lines of symmetry, or for HSE06 on its mesh and at the main method's edges and valleys. Spin–orbit coupling is left out unless it's named, and starts with spin were tried in r²SCAN+rVV10. Each layer's type of structure is assumed, and it may never have been made in that form. The whole upper layer is shifted along the cell's long diagonal, and at each shift only its mean place in the plane is held. Each stacking keeps its symmetry, which in the hollows is threefold. Barriers and stresses are read from a Fourier series through those energies and slopes. Real bilayers switch by moving their walls, so the barrier gives no coercive field. The FFT grids are set by hand, so that compared runs share them, and VASP warns wherever one is under its accurate size.", "definitions": "In the eclipsed stacking the facing anions lie over each other, and the hollow ones are a third and two thirds of the cell's long diagonal from it. A stacking's letters are its planes' sites from the bottom, with capitals for the anions and a space between layers. Two layers are parallel if the sites run the same way from the first plane of each to its second. The binding energy is against the layers alone on the same lattice, per area of one interface, and a spacing is between the facing planes of atoms. The potential's step is the electrostatic potential in the vacuum above less that below, and so is positive where the dipole points up. An electron's vacuum level is that much higher below than above. The polarisation is the dipole per area, which is ε₀ times the step. The moved electrons are those that cross the middle of a gap as the layers are put together.", "known_errors": ["Against measurements, r²SCAN+rVV10's mean absolute error, as a share of their mean, is 16% for the steps of BN's and four dichalcogenides' parallel stacks of 2 to 6 layers (chiefly Wang et al., arXiv:2108.07659, and Cao et al., arXiv:2407.20303; 14 values, mostly too low; 18% in changes between like cases, with 13 of 16 the right way; mark met); 2.8% for a BN bilayer's steps up to 1.7 GPa (arXiv:2609.30491; 5 values, mostly too high; 13% in changes between like cases, with 10 of 10 the right way; mark met); 6% for the splittings at K between the layers of WSe₂ (2 values; 36% in changes between like cases, with 1 of 1 the right way; mark met); 7% for bilayers' shear modes (10 values, mostly too low; 29% in changes between like cases, with 4 of 4 the right way; mark met); 6% for their breathing modes (7 values, mostly too low; 48% in changes between like cases, with 5 of 5 the right way; mark met); 51% for a shear wall's width in WS₂ (Weston et al., arXiv:1911.12664, who don't define it; 1 value, too high; mark missed); 0.3% for hexagonal layers' lattice constants, against their bulk crystals' (11 values, mostly too high; 2.2% in changes between like cases, with 53 of 53 the right way; mark met); 1.6% for the distances between layers' middles, against their bulk crystals' (13 values, mostly too high; 3.4% in changes between like cases, with 67 of 67 the right way; mark met). The marks are our own, and were set beforehand.", "Barriers and binding energies weren't checked against measurements. In an early sample of these bilayers, the bridge's energy differs from the RPA's by 6% (40 cases, and 30% at worst) in r²SCAN+rVV10, and by 77% (40 cases, mostly above, and 124% at worst) in HSE06-D3(BJ). Neither the RPA nor HSE06-D3(BJ) has its own spacings, on which that energy depends steeply.", "The LDA has no long-range dispersion. Its binding energies in an early sample of bilayers differ from r²SCAN+rVV10's by 34% (144 cases, mostly below, and 50% at worst).", "In an early sample, Quantum ESPRESSO differs from VASP by 7% (47 cases, mostly below, and at worst −9.9 against +1.9 mV) in the step, and 11% (56 cases, mostly below, and 18% at worst) in the bridge's energy. Each such percentage is the sum of the differences' sizes over the sum of the values'. A later case can differ by more than the sample's worst.", "A Janus layer's own step differs between the codes through Quantum ESPRESSO's potentials, which were made for PBE. In one MoSSe layer its step is 11% under VASP's with PseudoDojo's and 5% over with SG15's, while harder potentials move VASP's by under 2%.", "Band edges and gaps weren't checked against measurements. These methods' gaps, HSE06's included, are usually under a free layer's quasiparticle gap."], "layers_from_the_bottom": [{"layer": "SnSe₂", "structure": "octahedral (T)", "r²SCAN+rVV10": {"own_lattice_constant_A": 3.816, "strain_percent": -1.48, "size_of_its_own_step_V": 0.0}}, {"layer": "GaSe-type GaInS₂ (S–In–Ga–S from the bottom)", "structure": "of GaSe's type", "r²SCAN+rVV10": {"own_lattice_constant_A": 3.709, "strain_percent": 1.34, "size_of_its_own_step_V": 0.342}}], "symmetry": "The two hollow stackings aren't related by symmetry, so they can differ in energy, and their dipoles needn't be opposite.", "lattice_constant_A": {"r²SCAN+rVV10": 3.759, "rev-vdW-DF2": 3.783, "optB86b-vdW": 3.774, "LDA": 3.712}, "binding_energy_in_the_lower_hollow_meV_per_A2": {"r²SCAN+rVV10": 15.43, "LDA": 10.53}, "stackings": {"first hollow": {"sites": "AbC AbbA", "spacing_A": {"r²SCAN+rVV10": 3.117, "rev-vdW-DF2": 2.985, "optB86b-vdW": 2.996, "LDA": 2.844}, "potential's_step_mV": {"r²SCAN+rVV10": 325.5, "rev-vdW-DF2": 259.3, "optB86b-vdW": 270.9, "LDA": 297.5, "HSE06-D3(BJ)": 347.9}, "upward_force_left_on_the_upper_layer_eV_per_A_per_cell": {"HSE06-D3(BJ)": -0.089}, "electrons_moved_up_1e12_per_cm2": {"r²SCAN+rVV10": [0.42]}, "shear_mode_of_rigid_layers_per_cm": {"r²SCAN+rVV10": 14.6, "rev-vdW-DF2": 16.0, "optB86b-vdW": 15.8, "LDA": 17.3}, "breathing_mode_of_rigid_layers_per_cm": {"r²SCAN+rVV10": 26.5, "rev-vdW-DF2": 27.1, "optB86b-vdW": 27.0, "LDA": 27.9}, "gap_eV": {"r²SCAN+rVV10": 1.038, "rev-vdW-DF2": 0.64, "rev-vdW-DF2 with spin–orbit coupling": 0.573, "optB86b-vdW": 0.651, "LDA": 0.615, "HSE06": 1.403}, "valence_and_conduction_edges_against_the_vacuum_above_eV": {"r²SCAN+rVV10": [-5.866, -4.828], "rev-vdW-DF2": [-5.765, -5.125], "rev-vdW-DF2 with spin–orbit coupling": [-5.685, -5.112], "optB86b-vdW": [-5.698, -5.047], "LDA": [-5.654, -5.039], "HSE06": [-6.044, -4.642]}, "their_places": {"r²SCAN+rVV10": ["0.24 of the way from Γ to M, with 100% and 0% on the layers from the bottom", "M, with 97% and 3% on the layers from the bottom"], "rev-vdW-DF2 with spin–orbit coupling": ["Γ, with 100% and 0% on the layers from the bottom", "M, with 95% and 5% on the layers from the bottom"], "HSE06": ["0.22 of the way from Γ to M, with 100% and 0% on the layers from the bottom", "M, with 97% and 3% on the layers from the bottom"]}}, "second hollow": {"sites": "AbC BccB", "energy_over_the_first_hollow_meV_per_cell": {"r²SCAN+rVV10": 0.36, "optB86b-vdW": 5.58, "LDA": 5.55, "HSE06-D3(BJ)": 4.91}, "spacing_A": {"r²SCAN+rVV10": 3.145, "rev-vdW-DF2": 3.059, "optB86b-vdW": 3.06, "LDA": 2.91}, "potential's_step_mV": {"r²SCAN+rVV10": 324.0, "rev-vdW-DF2": 264.5, "optB86b-vdW": 275.6, "LDA": 306.5, "HSE06-D3(BJ)": 344.1}, "upward_force_left_on_the_upper_layer_eV_per_A_per_cell": {"HSE06-D3(BJ)": -0.087}, "electrons_moved_up_1e12_per_cm2": {"r²SCAN+rVV10": [0.21]}, "shear_mode_of_rigid_layers_per_cm": {"r²SCAN+rVV10": 14.2, "rev-vdW-DF2": 14.0, "optB86b-vdW": 14.1, "LDA": 15.3}, "breathing_mode_of_rigid_layers_per_cm": {"r²SCAN+rVV10": 27.3, "rev-vdW-DF2": 27.4, "optB86b-vdW": 27.5, "LDA": 29.1}, "gap_eV": {"r²SCAN+rVV10": 1.011, "rev-vdW-DF2": 0.6, "rev-vdW-DF2 with spin–orbit coupling": 0.534, "optB86b-vdW": 0.614, "LDA": 0.568, "HSE06": 1.384}, "valence_and_conduction_edges_against_the_vacuum_above_eV": {"r²SCAN+rVV10": [-5.868, -4.857], "rev-vdW-DF2": [-5.758, -5.157], "rev-vdW-DF2 with spin–orbit coupling": [-5.678, -5.144], "optB86b-vdW": [-5.692, -5.078], "LDA": [-5.645, -5.077], "HSE06": [-6.049, -4.665]}, "their_places": {"r²SCAN+rVV10": ["0.24 of the way from Γ to M, with 100% and 0% on the layers from the bottom", "M, with 98% and 2% on the layers from the bottom"], "rev-vdW-DF2 with spin–orbit coupling": ["Γ, with 100% and 0% on the layers from the bottom", "M, with 96% and 4% on the layers from the bottom"], "HSE06": ["0.22 of the way from Γ to M, with 100% and 0% on the layers from the bottom", "M, with 98% and 2% on the layers from the bottom"]}}, "bridge": {"sites": "midway between the hollows", "energy_over_the_first_hollow_meV_per_cell": {"r²SCAN+rVV10": 15.04, "LDA": 19.76, "HSE06-D3(BJ)": 25.43}, "spacing_A": {"r²SCAN+rVV10": 3.248, "LDA": 3.015}, "potential's_step_mV": {"r²SCAN+rVV10": 327.9, "LDA": 305.9, "HSE06-D3(BJ)": 350.2}, "upward_force_left_on_the_upper_layer_eV_per_A_per_cell": {"HSE06-D3(BJ)": -0.085}}, "eclipsed": {"sites": "AbC CaaC", "energy_over_the_first_hollow_meV_per_cell": {"r²SCAN+rVV10": 72.01, "optB86b-vdW": 80.05, "LDA": 71.59, "HSE06-D3(BJ)": 115.5}, "spacing_A": {"r²SCAN+rVV10": 3.8, "rev-vdW-DF2": 3.703, "optB86b-vdW": 3.696, "LDA": 3.644}, "potential's_step_mV": {"r²SCAN+rVV10": 340.1, "rev-vdW-DF2": 276.6, "optB86b-vdW": 291.7, "LDA": 323.4, "HSE06-D3(BJ)": 365.3}, "upward_force_left_on_the_upper_layer_eV_per_A_per_cell": {"HSE06-D3(BJ)": -0.074}}}, "sliding_between_the_hollows": {"change_in_the_step_from_the_first_to_the_second_mV": {"r²SCAN+rVV10": -1.4, "rev-vdW-DF2": 5.2, "optB86b-vdW": 4.6, "LDA": 8.9, "HSE06-D3(BJ)": -3.8}, "half_the_change_in_polarisation_pC_per_m": {"r²SCAN+rVV10": 0.006, "rev-vdW-DF2": 0.023, "optB86b-vdW": 0.021, "LDA": 0.04, "HSE06-D3(BJ)": 0.017}, "methods_agree_on_that_change's_sign": "no", "methods_agree_on_the_lower_hollow": "yes", "barrier_from_the_lower_hollow_meV_per_cell": {"r²SCAN+rVV10": 15.04, "LDA": 19.82}, "barrier_from_the_lower_hollow_meV_per_A2": {"r²SCAN+rVV10": 1.229, "LDA": 1.661}, "barrier_from_the_higher_hollow_meV_per_cell": {"r²SCAN+rVV10": 14.68, "LDA": 14.26}, "largest_shear_stress_out_of_the_lower_hollow_MPa": {"r²SCAN+rVV10": 280.0, "optB86b-vdW": 338.0, "LDA": 383.0}}, "r²SCAN+rVV10_along_the_long_diagonal": {"shift_from_the_eclipsed_stacking_A": [0.0, 1.085, 2.17, 2.713, 3.255, 3.798, 4.341, 5.426], "energy_meV_per_cell": [72.01, 45.36, 0.0, 8.55, 15.04, 8.67, 0.36, 45.14], "spacing_A": [3.8, 3.514, 3.117, 3.188, 3.248, 3.202, 3.145, 3.513], "potential's_step_mV": [340.1, 334.9, 325.5, 327.8, 327.9, 325.4, 324.0, 332.3]}, "r²SCAN+rVV10_structure_in_the_first_hollow": {"cell_A": [[3.2554, -1.8795, 0.0], [3.2554, 1.8795, 0.0], [0.0, 0.0, 26.0]], "fractional_positions": {"Se": "0.0000 0.0000 0.2847; 0.6667 0.6667 0.4076", "Sn": "0.3333 0.3333 0.3461", "S": "0.0000 0.0000 0.5275; 0.0000 0.0000 0.7143", "In": "0.3333 0.3333 0.5750", "Ga": "0.3333 0.3333 0.6758"}}, "run_times": ["r²SCAN+rVV10 relaxation in VASP, 10 runs (3 to 4 atoms): 83 to 598 s each on 8 vCPUs (AMD EPYC, Intel Xeon).", "r²SCAN+rVV10 relaxation in VASP, 10 runs (4 to 7 atoms): 334 to 1,131 s each on 16 vCPUs (AMD EPYC, Intel Xeon).", "r²SCAN+rVV10 single point and bands in VASP, 2 runs (7 atoms): 265 to 300 s each on 32 vCPUs (AMD EPYC).", "r²SCAN+rVV10 single points in VASP, 2 runs (7 atoms): 705 to 865 s each on 16 vCPUs (AMD EPYC, Intel Xeon).", "rev-vdW-DF2 relaxation in VASP, 13 runs (3 to 7 atoms): 40 to 386 s each on 8 vCPUs (AMD EPYC, Intel Xeon).", "rev-vdW-DF2 relaxation in VASP, 5 runs (7 atoms): 270 to 522 s each on 16 vCPUs (AMD EPYC, Intel Xeon).", "rev-vdW-DF2 single point and bands in VASP, 2 runs (7 atoms): 328 to 375 s each on 16 vCPUs (AMD EPYC).", "rev-vdW-DF2 single point and bands with spin–orbit coupling in VASP, 2 runs (7 atoms): 555 to 931 s each on 32 vCPUs (AMD EPYC).", "rev-vdW-DF2 single points in VASP, 2 runs (7 atoms): 610 to 823 s each on 8 vCPUs (AMD EPYC, Intel Xeon).", "optB86b-vdW relaxation in VASP, 13 runs (3 to 7 atoms): 55 to 411 s each on 8 vCPUs (AMD EPYC, Intel Xeon).", "optB86b-vdW relaxation in VASP, 5 runs (7 atoms): 268 to 489 s each on 16 vCPUs (AMD EPYC, Intel Xeon).", "optB86b-vdW single point and bands in VASP, 2 runs (7 atoms): 236 to 345 s each on 16 vCPUs (AMD EPYC, Intel Xeon).", "optB86b-vdW single points in VASP, 2 runs (7 atoms): 531 to 648 s each on 8 vCPUs (Intel Xeon).", "LDA relaxation in VASP, 13 runs (3 to 7 atoms): 21 to 266 s each on 8 vCPUs (AMD EPYC, Intel Xeon).", "LDA relaxation in VASP, 5 runs (7 atoms): 241 to 356 s each on 16 vCPUs (AMD EPYC, Intel Xeon).", "LDA single point and bands in VASP, 2 runs (7 atoms): 135 to 142 s each on 16 vCPUs (AMD EPYC).", "LDA single points in VASP, 2 runs (7 atoms): 500 to 742 s each on 8 vCPUs (AMD EPYC).", "HSE06-D3(BJ) single point in VASP, 4 runs (7 atoms): 1,558 to 3,170 s each on 32 vCPUs (AMD EPYC).", "r²SCAN+rVV10 single points with spin in VASP, 2 runs (7 atoms): 971 to 1,115 s each on 16 vCPUs (AMD EPYC, Intel Xeon).", "r²SCAN+rVV10 single points of the layers, together and alone, in VASP, 2 runs (7 atoms): 251 to 319 s each on 16 vCPUs (AMD EPYC).", "r²SCAN+rVV10 relaxation in VASP (7 atoms): 502 s on 32 vCPUs (AMD EPYC)."]}